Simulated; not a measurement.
{"formula": "SrNi6Zn6", "space_group": "Immm", "property": "Bader charges", "method": {"name": "r²SCAN, with Bader's analysis of the density", "program": "our DFT code", "known_error": "In our tests on over 100 crystals, our DFT code's and VASP's mean charges of an element differed by 0.01 e in the median, and by about 0.3 e at most, in perchlorates, where our DFT code's match a calculation with all the electrons."}, "notes": ["Sites are numbered by element in the order of the structure's list, and are given only where an element's atoms differ by 0.05 e or more.", "A Bader charge is not an oxidation state: in a salt it's usually smaller, and in an alloy it also counts how the atoms share the space.", "Our own script averages the atoms' charges, and gives any maximum of the density on a bond between two like atoms of a non-metal or metalloid to those atoms.", "Electrons between the atoms, as in an electride, count as an atom's unless the density has a maximum there."], "structure": {"cell": {"a": 4.933, "b": 8.316, "c": 8.599}, "sites": [["Sr", "2a", 0, 0, 0], ["Ni", "4h", 0, 0.2593, 0.5], ["Ni", "8k", 0.25, 0.25, 0.25], ["Zn", "4g", 0, 0.3447, 0], ["Zn", "4i", 0, 0, 0.3523], ["Zn", "4j", 0.5, 0, 0.2107]], "relaxed_in": "r²SCAN", "starting_structure": "a calculated one from the Alexandria database"}, "values": {"mean_charges_e": {"Sr": 1.29, "Ni": -0.34, "Zn": 0.12}, "charges_of_unlike_sites_e": {"Zn1": 0.16, "Zn2": 0.16, "Zn3": 0.05}, "mean_basin_volumes_Å3": {"Sr": 15.8, "Ni": 13.3, "Zn": 13.4}}, "ground_state": {"method": "r²SCAN", "program": "our DFT code", "energy_above_hull_meV_per_atom": 66, "magnetic_order": "none"}, "run_times": {"this_property": ["Our DFT code, r²SCAN single point with Bader charges (13 atoms, 500 k-points): 16 s on 16 vCPUs (AMD EPYC)."]}}